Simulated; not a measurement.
{"formula": "KTaV2O8", "space_group": "Pnma", "property": "band gap", "method": {"name": "HSE06, without phonons or spin–orbit coupling, but for the values that name the coupling", "program": "dft"}, "notes": ["HSE06's band edges were sought on its k-mesh, at points where the ground state's bands lie at or near their edges, and where its own levels pointed to a narrower gap. So a place that symmetry doesn't fix is usually taken from those bands, and is only rough.", "The change that spin–orbit coupling makes to the gap is from HSE06 made self-consistent with it.", "Coordinates of k are in the reciprocal axes of the conventional cell."], "structure": {"cell": {"a": 15.111, "b": 5.583, "c": 8.632}, "sites": [["K", "4c", 0.1249, 0.25, 0.0498], ["Ta", "4c", 0.3786, 0.25, 0.1763], ["V", "4c", 0.2122, 0.25, 0.4766], ["V", "4c", 0.4765, 0.25, 0.7867], ["O", "4c", 0.1306, 0.25, 0.3578], ["O", "4c", 0.3109, 0.25, 0.3697], ["O", "4c", 0.3936, 0.25, 0.6698], ["O", "4c", 0.4429, 0.25, 0.9782], ["O", "8d", 0.0432, 0.0014, 0.759], ["O", "8d", 0.2044, 0.5075, 0.5905]], "relaxed_in": "r²SCAN", "starting_structure": "a calculated one from the Materials Project"}, "values": {"band_gap_eV": 4.26, "gap_type": "indirect", "valence_top_at": "near k = (0, 0, 0.28)", "conduction_bottom_at": "near k = (0, 0.27, 0)", "least_direct_gap_eV": 4.32, "least_direct_gap_at": "near k = (0, 0.3, 0)", "band_gap_with_spin_orbit_eV": 4.25, "least_direct_gap_with_spin_orbit_eV": 4.31}, "ground_state": {"method": "r²SCAN", "program": "dft", "energy_above_hull_meV_per_atom": 0, "band_gap_eV": 3.19, "band_gap_with_spin_orbit_eV": 3.17, "magnetic_order": "none"}, "notes_on_the_results": {"on_the_method": {"known_error": "In our tests on 35 oxides of early transition metals to which it gave over 4 eV, HSE06's gap was always wider than the measured one, mostly an edge of absorption, by 1.0 eV on average."}}, "run_times": {"this_property": ["HSE06 single point with band energies (48 atoms, 8 k-points, bands at 9 k-points): 52 s on 32 vCPUs (AMD EPYC).", "HSE06 single point with band energies (48 atoms, 6 k-points, bands at 4 k-points): 46 s on 16 vCPUs (Intel Xeon).", "HSE06+SOC single point with band energies (48 atoms, 6 k-points, bands at 4 k-points): 5.7 min on 32 vCPUs (Intel Xeon).", "Together these used 3.7 vCPU-hours."]}}